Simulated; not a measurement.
{"formula": "BaTiSiO5", "space_group": "C2/c", "property": "electronic permittivity and Born charges", "method": {"name": "HSE06 perturbation theory, with the ions held, on the structure from r²SCAN", "program": "dft", "known_error": "In our tests of HSE06 on 19 crystals without moments, the electronic permittivity was typically 2% from the measured one, and at worst 35% too low."}, "notes": ["The indices and the reflectance, at normal incidence, hold well below the gap and above the vibrations, and the polarisability is by Clausius and Mossotti's relation. A single permittivity is a mean over directions, and the single index and the reflectance follow from the mean electronic permittivity. The principal indices are listed lowest first, and the birefringence is their spread.", "Tensors have x along a and y in the plane of a and b, and a Born tensor is that of the atom at its site's listed position, with a row for each direction of the field. An element's sites are numbered in the structure's order.", "The remaining notes are on the crystal's structure and ground state.", "The gap in r²SCAN is typically 20 to 30% too narrow, by our tests."], "caution": "Some of these results are doubtful; see the notes after them.", "structure": {"cell": {"a": 6.875, "b": 9.165, "c": 7.211, "beta": 113.52}, "sites": [["Ba", "4e", 0, 0.3342, 0.25], ["Ti", "4a", 0, 0, 0], ["Si", "4e", 0, 0.692, 0.25], ["O", "4e", 0, 0.0535, 0.25], ["O", "8f", 0.0837, 0.2029, 0.6112], ["O", "8f", 0.1923, 0.4154, 0.8966]], "relaxed_in": "r²SCAN", "starting_structure": "a calculated one from the Alexandria database"}, "values": {"electronic_permittivity": 3.99, "refractive_index": 2.0, "principal_refractive_indices": [1.908, 1.956, 2.119], "birefringence": 0.211, "reflectance_below_the_gap": 0.111, "electronic_polarisability_Å3_per_formula_unit": 12.4, "electronic_permittivity_tensor": [[3.73, 0, -0.26], [0, 3.83, 0], [-0.26, 0, 4.4]], "born_charges_e": [{"site": "Ba", "mean": 2.71, "tensor": [[2.7, 0, 0.15], [0, 3.01, 0], [0.2, 0, 2.41]]}, {"site": "Ti", "mean": 6.27, "tensor": [[5.35, 0.14, -1.45], [0.49, 5.08, 0.1], [-1.1, 1.08, 8.38]]}, {"site": "Si", "mean": 3.73, "tensor": [[3.47, 0, 0.65], [0, 4.2, 0], [-0.18, 0, 3.51]]}, {"site": "O1", "mean": -3.33, "tensor": [[-2.05, 0, 2.22], [0, -1.81, 0], [2.05, 0, -6.14]]}, {"site": "O2", "mean": -2.34, "tensor": [[-1.94, 0.22, 0.13], [0.21, -2.93, -0.75], [0.23, -0.72, -2.15]]}, {"site": "O3", "mean": -2.35, "tensor": [[-2.8, -0.73, -0.91], [-0.72, -2.32, -0.42], [-0.71, -0.42, -1.93]]}]}, "ground_state": {"method": "r²SCAN", "program": "dft", "energy_above_hull_meV_per_atom": 70, "magnetic_order": "none"}, "notes_on_the_results": {"notes": ["The structure's stability wasn't tested in HSE06. In r²SCAN a vibration at Γ is imaginary, at 112i cm⁻¹."]}, "run_times": {"this_property": ["HSE06 single point (16 atoms, 3×3×3 k-mesh): 11 s on 16 vCPUs (Intel Xeon).", "HSE06 DFPT permittivity and Born charges with their ground state (16 atoms, 3×3×3 k-mesh, further k-points of its own for the field's response): 93 s on 16 vCPUs (Intel Xeon).", "Together these used 28 vCPU-minutes."]}}